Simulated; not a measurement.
{"material": "amorphous SiO₂/largely crystalline HfO₂ with an oxide layer of 75% Be and 25% Sc", "family": "dipole layers between amorphous silica and largely crystalline hafnia", "design": {"dopant": "Sc", "codopant": "Be", "share": 75}, "added_cations_1e14_per_cm2": {"Be": 5.44, "Sc": 1.81}, "method": "Learned potentials made this structure. NEP89 quenched the two films, and PET-MAD relaxed them, and then, with every mass set to 25 u, melted the middle of the stack at 5000 K, held it at 3200 K for 4.5 ps, cooled it to 1400 K in 9 ps and then to 100 K, and relaxed it. r²SCAN at 500 eV (PAW, Γ point, dipole correction) then relaxed it for up to 12 steps, towards 0.12 eV/Å. Atoms tagged 0 stayed where the potentials put them, and those tagged 2 moved as one body. The undoped stacks' and crystalline oxides' values were calculated beforehand in the DFT code, with the same PAW files. A threshold shift is the vacuum step of a blank, which is the same stack with a layer of HfO₂, less this stack's.", "check_against_measurements": "This method missed its check: for six elements, differences between mean shifts were 0.32 V off, where 0.25 was allowed and predicting no change gives 0.44. That supports a large change's direction, and not its size. The other quantities are unchecked. No measured shift was compared for Be. Measured with Sc alone, in other stacks: −0.05 V for a whole film of its oxide, with fixed charge taken out (Adachi et al., ECS Transactions 11(4), 157, 2007).", "limits": "There is no silicon channel, gate metal or fixed charge, and the layer was put at the interface by hand. The potentials have no explicit long-range electrostatics. PET-MAD's energies favour large dipoles more than r²SCAN's do, so it probably exaggerates differences between layers. The slab's free faces can set its gap. The melt's height is fixed by an assumed volume for each oxide, which the added thickness mostly repeats.", "note": "This is one small glass. Its step scatters from glass to glass by 0.6 to 1.2 V, depending on the layer, so only the mean of many is a prediction. A state's shares are as the DFT code divides it among the atoms, and another division would give other shares.", "zero_of_the_shifts": "The blank only adds HfO₂ to HfO₂, which should shift nothing, yet its vacuum step lies 0.26 ± 0.05 V from that of the stack with no layer, for an unknown cause. So the zero of these shifts is unsure by about that much, and those from the blank were mostly more negative than the measured ones.", "threshold_shift_of_all_cells_V": {"mean": 0.051, "standard_error": 0.065, "cells": 128, "mean_from_the_stack_with_no_layer": 0.316}, "r2SCAN": {"vacuum_step_hafnia_less_silica_eV": -2.593, "slab_gap_eV": 3.53, "highest_filled_state_shares": {"O": 0.94, "Si": 0.03, "Hf": 0.0, "Be": 0.02, "Sc": 0.01}, "lowest_empty_state_shares": {"O": 0.4, "Si": 0.0, "Hf": 0.6, "Be": 0.0, "Sc": 0.0}, "threshold_shift_V": 1.304, "largest_force_left_eV_per_angstrom": 0.114, "dopants": {"Be": {"effective_coordination_number": 3.18, "oxygen_bond_angstrom": 1.583, "share_of_its_oxygens_on_Si": 0.43, "share_of_its_oxygens_on_Hf": 0.5}, "Sc": {"effective_coordination_number": 4.7, "oxygen_bond_angstrom": 2.118, "share_of_its_oxygens_on_Si": 0.36, "share_of_its_oxygens_on_Hf": 0.73}}, "Si_O_Si_bridges": 42, "oxygens_on_one_Si": 12, "O_O_bonds": 0}, "structure_from_the_learned_potentials": {"cell_angstrom": [10.5, 10.5, 28.0], "elements": "O O O Si O Si Si Si Si O O O Si O O Si O O Si O Si O O Si O Si O Si O Si O O O O O Si O O Si O Si O O O O O O Si O O O O O O O Si O Si Si Si Si O Si O O O O O Si O O O O Hf O Hf Hf O O O O O O O O O Hf Hf O O O Hf O Hf O O O O Hf O Hf O O O Hf O Hf Hf O O O O Hf Hf Hf O Hf Hf O Hf O O O Hf Hf Hf O O O Hf O Hf O O O O O O O O Hf O O O O O O O Be Be O O Be Be Sc O Sc Be O O Be", "tags": "10100111100101111100001100001000111111010101001000010001111010110101010022122122122221112121112222212211211121221221111211112212122111212111122211111111111111111", "positions_angstrom": [[2.926, 5.339, 10.296], [8.64, 5.703, 7.759], [1.921, 9.718, 9.393], [5.654, 4.928, 6.949], [6.681, 10.021, 9.059], [5.378, 0.431, 8.986], [9.574, 7.74, 14.849], [3.992, 6.345, 11.062], [1.622, 4.832, 9.483], [6.353, 4.644, 8.396], [8.553, 8.902, 7.641], [4.563, 8.344, 18.476], [1.719, 0.686, 8.74], [7.154, 0.57, 11.644], [7.397, 4.499, 14.37], [8.735, 0.637, 11.347], [4.316, 9.727, 8.692], [9.412, 0.335, 12.805], [2.967, 1.622, 6.171], [2.766, 3.223, 5.86], [8.082, 9.222, 9.138], [2.188, 3.916, 8.229], [5.555, 6.234, 10.523], [10.074, 3.346, 11.466], [8.873, 7.211, 5.612], [7.969, 4.474, 8.606], [9.904, 9.843, 5.6], [2.728, 4.519, 6.814], [0.279, 8.582, 14.271], [0.227, 0.651, 6.141], [0.451, 7.987, 6.982], [4.494, 1.259, 5.678], [5.863, 2.536, 12.743], [9.062, 10.08, 10.131], [8.035, 5.015, 10.129], [3.175, 8.7, 9.252], [9.154, 2.15, 10.847], [3.02, 9.884, 14.815], [8.563, 2.838, 6.218], [0.678, 2.555, 12.378], [8.208, 5.837, 6.188], [5.023, 1.216, 10.374], [2.876, 1.287, 7.765], [3.041, 2.499, 12.416], [8.455, 3.114, 7.832], [5.592, 3.574, 6.084], [9.884, 7.231, 16.407], [9.53, 8.482, 6.428], [0.432, 0.506, 7.757], [6.58, 5.996, 6.141], [1.726, 0.815, 5.479], [3.567, 7.884, 10.602], [4.114, 5.325, 7.075], [0.811, 6.047, 8.768], [7.326, 1.817, 5.803], [7.176, 6.379, 10.646], [1.684, 1.666, 10.046], [1.942, 1.604, 11.66], [4.5, 10.356, 14.272], [1.43, 6.865, 7.516], [5.666, 1.171, 11.876], [1.761, 5.754, 6.365], [8.304, 5.322, 13.273], [0.441, 4.134, 10.353], [8.563, 4.352, 5.532], [4.342, 4.431, 14.965], [5.712, 1.647, 7.916], [3.89, 5.978, 12.618], [5.797, 2.002, 6.346], [7.733, 7.747, 9.91], [2.737, 7.598, 8.146], [9.898, 2.016, 5.837], [8.315, 3.078, 20.708], [9.789, 10.077, 22.092], [5.465, 9.268, 14.932], [9.79, 3.077, 22.092], [1.951, 8.327, 20.989], [4.534, 4.896, 18.413], [0.585, 4.825, 22.46], [3.064, 6.577, 20.705], [7.502, 6.276, 12.24], [5.786, 6.579, 20.511], [8.644, 1.328, 22.521], [3.392, 4.827, 22.519], [8.313, 6.58, 20.709], [9.639, 1.342, 15.217], [5.81, 3.222, 18.377], [0.539, 6.519, 18.144], [0.584, 8.328, 22.463], [4.083, 0.009, 17.394], [5.784, 10.077, 20.511], [5.713, 10.011, 18.451], [9.772, 5.01, 18.16], [5.673, 6.577, 18.267], [0.538, 3.076, 20.504], [5.833, 1.326, 22.468], [3.067, 3.077, 20.704], [8.644, 8.329, 22.521], [4.538, 3.076, 22.095], [1.346, 1.332, 18.869], [7.202, 1.328, 20.996], [3.391, 1.328, 22.518], [1.895, 8.27, 18.473], [6.95, 9.93, 16.889], [7.203, 4.828, 20.995], [7.331, 0.753, 14.778], [3.253, 8.66, 16.922], [0.53, 9.955, 18.392], [0.535, 10.076, 20.506], [1.784, 4.896, 18.844], [0.536, 6.578, 20.506], [8.645, 4.83, 22.52], [8.338, 8.312, 17.344], [7.2, 8.328, 20.998], [1.954, 4.825, 20.989], [6.891, 3.037, 16.521], [3.266, 4.748, 16.836], [2.887, 1.396, 16.308], [7.0, 4.77, 18.84], [4.535, 10.076, 22.096], [6.997, 8.348, 18.919], [4.225, 2.758, 17.202], [1.814, 3.1, 16.886], [5.814, 3.124, 14.614], [1.952, 1.327, 20.988], [9.789, 6.578, 22.092], [4.536, 1.402, 14.969], [5.833, 4.826, 22.465], [9.268, 6.353, 14.086], [4.536, 6.576, 22.095], [5.788, 3.076, 20.51], [8.148, 1.231, 16.689], [7.238, 6.572, 17.0], [10.169, 3.999, 15.447], [3.391, 8.327, 22.517], [4.037, 6.737, 16.727], [0.584, 1.328, 22.46], [6.736, 1.357, 18.749], [9.853, 8.151, 18.703], [9.256, 2.63, 17.618], [0.5, 3.236, 18.398], [3.063, 10.077, 20.705], [8.313, 10.078, 20.708], [5.832, 8.327, 22.47], [1.758, 0.124, 12.233], [1.963, 4.512, 14.085], [8.248, 8.664, 15.19], [4.795, 0.077, 12.708], [6.918, 9.681, 15.2], [0.93, 4.897, 15.195], [1.628, 10.197, 16.742], [1.532, 5.8, 16.389], [3.395, 5.089, 13.726], [8.715, 0.806, 14.083], [1.017, 10.372, 13.977], [9.306, 10.303, 17.528], [8.508, 4.564, 16.646], [0.149, 2.522, 15.2], [9.257, 4.273, 12.489], [1.572, 1.893, 14.698], [1.965, 3.03, 13.485]]}, "structure_after_r2SCAN": {"cell_angstrom": [10.5, 10.5, 28.0], "elements": "O O O Si O Si Si Si Si O O O Si O O Si O O Si O Si O O Si O Si O Si O Si O O O O O Si O O Si O Si O O O O O O Si O O O O O O O Si O Si Si Si Si O Si O O O O O Si O O O O Hf O Hf Hf O O O O O O O O O Hf Hf O O O Hf O Hf O O O O Hf O Hf O O O Hf O Hf Hf O O O O Hf Hf Hf O Hf Hf O Hf O O O Hf Hf Hf O O O Hf O Hf O O O O O O O O Hf O O O O O O O Be Be O O Be Be Sc O Sc Be O O Be", "tags": "10100111100101111100001100001000111111010101001000010001111010110101010022122122122221112121112222212211211121221221111211112212122111212111122211111111111111111", "positions_angstrom": [[3.01, 5.392, 10.25], [8.64, 5.703, 7.759], [1.939, 9.728, 9.404], [5.654, 4.928, 6.949], [6.681, 10.021, 9.059], [5.383, 0.429, 8.955], [9.864, 7.762, 14.63], [4.073, 6.397, 11.009], [1.692, 4.874, 9.472], [6.353, 4.644, 8.396], [8.553, 8.902, 7.641], [4.902, 8.369, 18.223], [1.719, 0.686, 8.74], [7.295, 0.687, 11.52], [7.582, 4.567, 14.331], [8.87, 0.666, 11.225], [4.319, 9.74, 8.645], [9.592, 0.317, 12.64], [2.967, 1.622, 6.171], [2.766, 3.223, 5.86], [8.082, 9.222, 9.138], [2.188, 3.916, 8.229], [5.631, 6.266, 10.49], [10.21, 3.334, 11.441], [8.873, 7.211, 5.612], [7.969, 4.474, 8.606], [9.904, 9.843, 5.6], [2.728, 4.519, 6.814], [0.576, 8.547, 14.007], [0.227, 0.651, 6.141], [0.451, 7.987, 6.982], [4.494, 1.259, 5.678], [5.99, 2.62, 12.62], [9.131, 10.086, 10.036], [8.065, 5.014, 10.124], [3.19, 8.716, 9.223], [9.328, 2.167, 10.746], [3.313, 9.838, 14.689], [8.563, 2.838, 6.218], [0.809, 2.54, 12.367], [8.208, 5.837, 6.188], [5.056, 1.25, 10.326], [2.876, 1.287, 7.765], [3.194, 2.581, 12.248], [8.455, 3.114, 7.832], [5.592, 3.574, 6.084], [10.217, 7.317, 16.198], [9.53, 8.482, 6.428], [0.432, 0.506, 7.757], [6.58, 5.996, 6.141], [1.726, 0.815, 5.479], [3.634, 7.928, 10.568], [4.114, 5.325, 7.075], [0.811, 6.047, 8.768], [7.326, 1.817, 5.803], [7.241, 6.392, 10.628], [1.68, 1.693, 10.014], [2.083, 1.646, 11.582], [4.773, 10.361, 14.164], [1.43, 6.865, 7.516], [5.804, 1.243, 11.764], [1.761, 5.754, 6.365], [8.46, 5.352, 13.192], [0.573, 4.191, 10.409], [8.563, 4.352, 5.532], [4.533, 4.438, 14.828], [5.712, 1.647, 7.916], [4.014, 6.078, 12.574], [5.797, 2.002, 6.346], [7.786, 7.768, 9.923], [2.737, 7.598, 8.146], [9.898, 2.016, 5.837], [8.693, 3.114, 20.458], [10.166, 10.112, 21.842], [5.753, 9.279, 14.809], [10.168, 3.113, 21.842], [2.329, 8.362, 20.739], [4.896, 4.94, 18.237], [0.962, 4.861, 22.21], [3.442, 6.612, 20.455], [7.607, 6.312, 12.218], [6.163, 6.614, 20.261], [9.021, 1.364, 22.271], [3.77, 4.863, 22.269], [8.691, 6.616, 20.458], [9.927, 1.352, 15.029], [6.125, 3.25, 18.164], [0.856, 6.58, 17.922], [0.962, 8.363, 22.213], [4.336, 0.034, 17.237], [6.162, 10.113, 20.261], [6.017, 10.044, 18.216], [10.107, 5.065, 17.964], [6.002, 6.623, 18.023], [0.916, 3.112, 20.254], [6.21, 1.362, 22.218], [3.444, 3.113, 20.454], [9.022, 8.365, 22.271], [4.916, 3.112, 21.845], [1.73, 1.365, 18.598], [7.58, 1.364, 20.746], [3.769, 1.364, 22.268], [2.228, 8.316, 18.269], [7.259, 9.962, 16.676], [7.581, 4.864, 20.744], [7.589, 0.792, 14.604], [3.564, 8.684, 16.672], [0.84, 9.984, 18.165], [0.913, 10.112, 20.255], [2.151, 4.941, 18.601], [0.914, 6.613, 20.256], [9.023, 4.865, 22.27], [8.665, 8.373, 17.123], [7.578, 8.364, 20.748], [2.331, 4.861, 20.739], [7.16, 3.036, 16.343], [3.534, 4.792, 16.724], [3.138, 1.436, 16.194], [7.379, 4.775, 18.568], [4.913, 10.112, 21.845], [7.326, 8.391, 18.688], [4.49, 2.791, 17.077], [2.091, 3.172, 16.679], [6.018, 3.158, 14.484], [2.33, 1.363, 20.738], [10.167, 6.613, 21.842], [4.789, 1.404, 14.868], [6.211, 4.862, 22.215], [9.502, 6.352, 13.941], [4.914, 6.611, 21.845], [6.166, 3.112, 20.26], [8.433, 1.267, 16.506], [7.577, 6.611, 16.775], [10.423, 4.018, 15.315], [3.769, 8.363, 22.267], [4.343, 6.751, 16.54], [0.962, 1.364, 22.21], [7.072, 1.378, 18.525], [10.165, 8.195, 18.5], [9.532, 2.661, 17.458], [0.784, 3.29, 18.165], [3.441, 10.113, 20.455], [8.69, 10.114, 20.458], [6.21, 8.363, 22.22], [2.018, 0.165, 12.163], [2.154, 4.537, 13.926], [8.563, 8.721, 14.975], [5.016, 0.106, 12.611], [7.216, 9.719, 15.008], [1.174, 4.927, 15.047], [1.864, 10.202, 16.491], [1.821, 5.86, 16.192], [3.573, 5.121, 13.625], [8.969, 0.823, 13.918], [1.277, 10.368, 13.882], [9.601, 10.354, 17.355], [8.742, 4.608, 16.514], [0.409, 2.552, 15.004], [9.329, 4.225, 12.436], [1.857, 1.908, 14.57], [2.184, 3.072, 13.364]]}, "run_times": ["melt and quench of 2 cells with the learned potential PET-MAD, 64 runs (161 atoms): 1,920 to 4,810 s each on 4 vCPUs (AMD EPYC, Intel Xeon).", "r²SCAN relaxation, 128 runs (161 atoms): 111 to 1,269 s each on 16 vCPUs (AMD EPYC, Intel Xeon).", "HSE06 single point, 4 runs (161 atoms): 605 to 812 s each on 16 vCPUs (AMD EPYC, Intel Xeon)."]}